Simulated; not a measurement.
{"formula": "NaAg2TaS4", "space_group": "I-42m", "property": "band gap", "method": {"name": "HSE06, without phonons or spin–orbit coupling, but for the values that name the coupling", "program": "dft", "known_error": "In our tests on nine compounds of Cu with an early transition metal, HSE06 was usually too wide, by 0.3 eV on average, and in two such oxides of Ag it was within 0.25."}, "notes": ["The change that spin–orbit coupling makes to the gap is from HSE06 made self-consistent with it.", "Coordinates of k are in the reciprocal axes of the conventional cell."], "values": {"band_gap_eV": 2.12, "gap_type": "indirect", "valence_top_at": "zone-boundary point k = (0.5, 0.5, 0)", "conduction_bottom_at": "zone-boundary point k = (0, 0, 1)", "least_direct_gap_eV": 2.38, "least_direct_gap_at": "zone-boundary point k = (0, 0, 1)", "band_gap_with_spin_orbit_eV": 2.11, "least_direct_gap_with_spin_orbit_eV": 2.32}, "structure": {"cell": {"a": 6.095, "c": 10.4}, "sites": [["Na", "2a", 0, 0, 0], ["Ag", "4d", 0, 0.5, 0.25], ["Ta", "2b", 0, 0, 0.5], ["S", "8i", 0.2182, 0.2182, 0.3759]], "relaxed_in": "r²SCAN+rVV10", "starting_structure": "a calculated one from the Alexandria database"}, "ground_state": {"method": "r²SCAN+rVV10", "program": "dft", "energy_above_hull_meV_per_atom": 25, "band_gap_eV": 1.48, "band_gap_with_spin_orbit_eV": 1.47, "magnetic_order": "none"}, "run_times": {"this_property": ["HSE06 single point with band energies (8 atoms, 75 k-points, bands at 4 k-points): 20 s on 16 vCPUs (Intel Xeon).", "HSE06 single point (8 atoms, 16 k-points): 6 s on 16 vCPUs (Intel Xeon).", "HSE06+SOC single point (8 atoms, 16 k-points): 24 s on 16 vCPUs (Intel Xeon).", "Together these used 13 vCPU-minutes."]}}